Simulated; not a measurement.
{"formula": "LiCaGdSe3", "space_group": "C2/m", "property": "band gap", "method": {"name": "HSE06, without phonons or spin–orbit coupling", "program": "dft", "known_error": "In our tests on 150 semiconductors to which it gave 1 to 4 eV, HSE06 missed the measured gap by 0.3 eV on average, and was up to about 1 eV too narrow in ionic ones."}, "notes": ["HSE06 with spin–orbit coupling isn't set up here for magnets.", "Coordinates of k are in the reciprocal axes of the conventional cell.", "The remaining notes are on the crystal's structure and ground state.", "r²SCAN can choose the wrong magnetic order, or give one to a crystal that really has none."], "values": {"band_gap_eV": 1.95, "gap_type": "indirect", "valence_top_at": "Γ", "conduction_bottom_at": "zone-boundary point k = (1, 0, 0)", "least_direct_gap_eV": 2.22, "least_direct_gap_at": "Γ", "band_gap_with_spin_orbit_eV": null}, "structure": {"cell": {"a": 17.705, "b": 4.05, "c": 8.465, "beta": 104.19}, "sites": [["Li", "4i", 0.0013, 0, 0.7002], ["Ca", "4i", 0.37, 0, 0.9356], ["Gd", "4i", 0.3338, 0, 0.4061], ["Se", "2a", 0, 0, 0], ["Se", "2d", 0, 0.5, 0.5], ["Se", "4i", 0.1662, 0, 0.3488], ["Se", "4i", 0.177, 0, 0.8335]], "relaxed_in": "r²SCAN", "starting_structure": "a calculated one from the Open Quantum Materials Database"}, "ground_state": {"method": "r²SCAN", "program": "dft", "energy_above_hull_meV_per_atom": 49, "band_gap_eV": 1.58, "magnetic_order": "antiferromagnetic"}, "run_times": {"this_property": ["HSE06 single point with band energies (12 atoms, 30 k-points, bands at 5 k-points, spin-polarised): 1.8 min on 16 vCPUs (Intel Xeon).", "PBEsol+U single point (12 atoms, 10 k-points, spin-polarised): 14 s on 4 vCPUs (Intel Xeon).", "HSE06 single point (12 atoms, 30 k-points, spin-polarised): 57 s on 16 vCPUs (Intel Xeon).", "Together these used 45 vCPU-minutes."]}}